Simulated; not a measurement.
{"material": "amorphous SiO₂/largely crystalline HfO₂ with an oxide layer of Hg, at 10.9×10¹⁴ cations/cm²", "family": "thinner and thicker dipole layers between amorphous silica and largely crystalline hafnia", "design": {"dopant": "Hg", "codopant": null, "share": 50, "cations": 12}, "added_cations_1e14_per_cm2": {"Hg": 10.88}, "method": "Learned potentials made this structure. NEP89 quenched the two films, and PET-MAD relaxed them, and then, with every mass set to 25 u, melted the middle of the stack at 5000 K, held it at 3200 K for 4.5 ps, cooled it to 1400 K in 9 ps and then to 100 K, and relaxed it. r²SCAN at 500 eV (PAW, Γ point, dipole correction) then relaxed it for up to 12 steps, towards 0.12 eV/Å. Atoms tagged 0 stayed where the potentials put them, and those tagged 2 moved as one body. The undoped stacks' and crystalline oxides' values were calculated beforehand in the DFT code, with the same PAW files. A threshold shift is the vacuum step of a blank, which is the same stack with a layer of HfO₂, less this stack's. The blank's layer has as many cations as this one. What HSE06 adds to the blank is taken from a blank with eight. No cell was tested for whether bonds still join the silica to the hafnia.", "check_against_measurements": "At this dose the method failed its check. With La, Al and Y, mean shifts from the blank were 0.37 V off, where predicting no shift gives 0.29, though the three came out in the measured order. From the stack with no layer, which wasn't the check's zero, they were 0.20 V off. The measured values were interpolated or scaled from other doses, and the other elements and quantities are unchecked at this one. No measured shift was compared for Hg.", "limits": "There is no silicon channel, gate metal or fixed charge, and the layer was put at the interface by hand. The potentials have no explicit long-range electrostatics. PET-MAD's energies favour large dipoles more than r²SCAN's do, so it probably exaggerates differences between layers. The slab's free faces can set its gap. The melt's height is fixed by an assumed volume for each oxide, which the added thickness mostly repeats.", "note": "This is one small glass. Its step scatters from glass to glass by 0.6 to 1.2 V, depending on the layer, so only the mean of many is a prediction. A state's shares are as the DFT code divides it among the atoms, and another division would give other shares.", "zero_of_the_shifts": "The blank only adds HfO₂ to HfO₂, which should shift nothing, yet its vacuum step lies 0.41 ± 0.05 V from that of the stack with no layer, for an unknown cause. So the zero of these shifts is unsure by about that much, and those from the blank were mostly more negative than the measured ones.", "r2SCAN": {"vacuum_step_hafnia_less_silica_eV": -0.075, "slab_gap_eV": 0.263, "highest_filled_state_shares": {"O": 0.64, "Si": 0.0, "Hf": 0.02, "Hg": 0.34}, "lowest_empty_state_shares": {"O": 0.73, "Si": 0.0, "Hf": 0.01, "Hg": 0.25}, "threshold_shift_V": -1.781, "largest_force_left_eV_per_angstrom": 0.307, "dopants": {"Hg": {"effective_coordination_number": 2.07, "oxygen_bond_angstrom": 2.143, "share_of_its_oxygens_on_Si": 0.5, "share_of_its_oxygens_on_Hf": 0.45}}, "Si_O_Si_bridges": 43, "oxygens_on_one_Si": 10, "O_O_bonds": 2}, "structure_from_the_learned_potentials": {"cell_angstrom": [10.5, 10.5, 30.0], "elements": "O O Si O O Si O Si Si O O O Si O O O O O O O O O O Si O O O O O Si Si O Si Si O O O O Si O O O O Si Si O Si Si Si O O Si Si O Si O O O Si O O O Si O Si O O Si O O O Si O O Hf O O O Hf O Hf O O O O O O Hf O O Hf O O O O O Hf O Hf O Hf O Hf O Hf Hf O Hf Hf Hf O Hf O O Hf O O Hf O Hf O Hf O O O O O O O O Hf Hf O Hf O O O O Hf O Hf O O O Hg Hg Hg O Hg O O Hg O Hg O Hg O O O O O Hg Hg Hg O Hg Hg O", "tags": "101110010000011110111100011001100101111000100010100000101101001000011010121221211211122112111121122211222212222121212122112212211112111222211212111111111111111111111111", "positions_angstrom": [[5.724, 10.379, 12.017], [4.267, 9.809, 8.616], [1.663, 1.233, 11.48], [0.324, 2.096, 11.278], [7.319, 1.689, 11.182], [1.011, 0.326, 6.569], [6.202, 9.382, 6.696], [7.301, 0.22, 11.85], [4.406, 6.244, 7.038], [1.91, 1.123, 5.467], [3.037, 5.492, 7.428], [6.726, 3.792, 5.008], [10.164, 8.204, 6.456], [1.178, 6.484, 9.698], [8.029, 0.254, 13.298], [1.242, 10.266, 12.048], [9.993, 3.482, 13.456], [7.624, 4.59, 7.426], [2.338, 8.877, 10.139], [8.035, 9.573, 10.931], [2.574, 1.966, 12.594], [2.526, 0.955, 10.105], [8.337, 10.475, 7.686], [10.288, 6.881, 8.998], [7.386, 8.302, 8.735], [1.954, 4.027, 9.196], [9.216, 7.235, 10.172], [5.408, 3.419, 7.29], [9.9, 5.67, 7.992], [2.12, 8.928, 11.759], [4.78, 9.808, 13.192], [10.489, 1.35, 7.274], [3.357, 1.663, 5.994], [1.863, 5.177, 10.365], [8.288, 2.269, 6.354], [0.878, 4.64, 11.534], [3.262, 5.487, 11.099], [1.599, 6.208, 14.697], [7.821, 8.085, 10.271], [9.252, 4.658, 5.504], [2.946, 2.609, 7.275], [0.332, 9.541, 5.843], [5.623, 8.784, 14.115], [2.288, 4.052, 7.604], [7.985, 3.82, 6.036], [8.599, 2.178, 8.99], [7.869, 2.867, 10.245], [4.647, 9.438, 7.075], [2.75, 10.128, 9.17], [0.233, 6.815, 5.821], [1.908, 10.267, 7.793], [6.268, 4.406, 8.279], [8.918, 1.454, 7.593], [4.84, 5.424, 5.672], [3.18, 1.803, 14.105], [10.433, 8.205, 8.07], [4.59, 4.017, 17.44], [6.599, 3.8, 9.731], [7.622, 9.087, 7.35], [8.89, 3.822, 11.036], [4.16, 0.255, 6.222], [5.475, 5.844, 8.246], [10.261, 3.518, 11.882], [4.175, 7.852, 6.828], [10.364, 5.351, 6.46], [8.543, 8.26, 6.297], [1.026, 4.237, 6.602], [0.901, 7.495, 14.005], [3.584, 9.016, 12.435], [4.233, 2.712, 5.078], [4.159, 0.503, 14.12], [5.255, 3.833, 5.693], [9.794, 0.737, 17.368], [6.812, 0.676, 24.932], [7.153, 2.431, 20.795], [6.815, 4.176, 24.942], [1.56, 0.674, 24.932], [10.034, 4.011, 17.381], [2.856, 9.417, 24.563], [3.283, 2.363, 19.346], [7.105, 5.928, 20.776], [9.582, 2.424, 23.172], [5.722, 0.653, 21.352], [5.754, 2.367, 19.367], [10.246, 7.654, 17.468], [9.253, 7.676, 24.984], [6.86, 5.923, 22.98], [4.44, 4.158, 19.649], [5.722, 4.177, 21.292], [6.856, 9.426, 22.974], [1.868, 5.886, 20.874], [3.242, 5.866, 19.339], [3.004, 0.687, 21.245], [5.7, 7.69, 21.292], [6.861, 2.433, 22.978], [0.486, 5.89, 19.435], [9.796, 4.116, 19.485], [1.608, 5.92, 22.98], [2.858, 2.42, 24.566], [6.812, 7.677, 24.933], [7.126, 9.39, 20.805], [8.249, 4.203, 20.914], [8.108, 9.423, 24.558], [4.328, 9.419, 23.172], [0.194, 0.674, 23.458], [8.109, 2.422, 24.562], [5.755, 9.447, 19.318], [8.109, 5.923, 24.565], [2.857, 5.918, 24.567], [0.194, 7.673, 23.459], [4.002, 7.67, 24.99], [4.435, 0.683, 19.8], [4.006, 4.168, 24.992], [0.532, 9.462, 19.376], [5.443, 7.67, 23.462], [0.465, 7.696, 21.305], [4.331, 5.921, 23.179], [9.729, 0.659, 19.584], [1.56, 7.67, 24.935], [0.197, 4.174, 23.462], [0.462, 4.134, 21.3], [1.869, 9.446, 20.872], [9.253, 0.671, 24.983], [9.58, 9.424, 23.167], [2.064, 1.675, 15.268], [4.001, 0.665, 24.985], [1.611, 2.43, 22.979], [5.214, 5.414, 15.795], [8.481, 5.972, 19.08], [8.234, 0.656, 21.03], [4.409, 7.674, 19.596], [5.448, 4.173, 23.466], [5.72, 5.955, 19.337], [1.864, 2.417, 20.872], [3.0, 4.144, 21.132], [4.333, 2.423, 23.179], [1.607, 9.421, 22.976], [9.256, 4.171, 24.986], [5.442, 0.671, 23.46], [8.241, 7.633, 21.002], [9.788, 7.696, 19.567], [1.564, 4.173, 24.94], [4.262, 5.158, 16.741], [9.581, 5.923, 23.176], [8.378, 5.977, 16.891], [4.774, 8.226, 15.829], [0.228, 9.93, 16.149], [8.524, 9.4, 19.232], [8.968, 4.855, 14.661], [3.276, 9.528, 19.362], [2.978, 7.672, 21.054], [4.972, 6.469, 10.987], [0.453, 0.669, 21.316], [7.53, 8.871, 16.959], [9.776, 7.267, 14.023], [8.791, 8.973, 13.72], [1.369, 7.68, 12.435], [6.758, 7.288, 11.166], [0.521, 2.384, 19.383], [3.838, 7.67, 17.484], [8.507, 2.376, 19.199], [0.871, 2.902, 16.388], [2.894, 4.775, 14.253], [6.126, 3.158, 15.693], [4.118, 3.154, 14.291], [8.119, 1.904, 16.715], [1.774, 7.459, 17.384], [1.334, 8.823, 14.853]]}, "structure_after_r2SCAN": {"cell_angstrom": [10.5, 10.5, 30.0], "elements": "O O Si O O Si O Si Si O O O Si O O O O O O O O O O Si O O O O O Si Si O Si Si O O O O Si O O O O Si Si O Si Si Si O O Si Si O Si O O O Si O O O Si O Si O O Si O O O Si O O Hf O O O Hf O Hf O O O O O O Hf O O Hf O O O O O Hf O Hf O Hf O Hf O Hf Hf O Hf Hf Hf O Hf O O Hf O O Hf O Hf O Hf O O O O O O O O Hf Hf O Hf O O O O Hf O Hf O O O Hg Hg Hg O Hg O O Hg O Hg O Hg O O O O O Hg Hg Hg O Hg Hg O", "tags": "101110010000011110111100011001100101111000100010100000101101001000011010121221211211122112111121122211222212222121212122112212211112111222211212111111111111111111111111", "positions_angstrom": [[5.795, 10.326, 11.861], [4.267, 9.809, 8.616], [1.684, 1.155, 11.472], [0.358, 2.028, 11.23], [7.397, 1.695, 11.223], [1.011, 0.326, 6.569], [6.202, 9.382, 6.696], [7.378, 0.187, 11.811], [4.406, 6.244, 7.038], [1.91, 1.123, 5.467], [3.037, 5.492, 7.428], [6.726, 3.792, 5.008], [10.164, 8.204, 6.456], [1.174, 6.455, 9.691], [8.047, 0.143, 13.284], [1.285, 10.18, 12.039], [10.055, 3.33, 13.409], [7.624, 4.59, 7.426], [2.31, 8.832, 10.067], [8.145, 9.58, 10.878], [2.593, 1.883, 12.59], [2.561, 0.91, 10.11], [8.337, 10.475, 7.686], [10.288, 6.881, 8.998], [7.386, 8.302, 8.735], [1.956, 4.008, 9.189], [9.217, 7.21, 10.17], [5.408, 3.419, 7.29], [9.9, 5.67, 7.992], [2.154, 8.847, 11.69], [4.882, 9.688, 13.024], [10.489, 1.35, 7.274], [3.357, 1.663, 5.994], [1.883, 5.159, 10.353], [8.288, 2.269, 6.354], [0.937, 4.58, 11.536], [3.311, 5.46, 11.034], [1.683, 5.977, 14.508], [7.848, 8.093, 10.26], [9.252, 4.658, 5.504], [2.946, 2.609, 7.275], [0.332, 9.541, 5.843], [5.757, 8.641, 13.878], [2.288, 4.052, 7.604], [7.985, 3.82, 6.036], [8.599, 2.178, 8.99], [7.892, 2.871, 10.249], [4.647, 9.438, 7.075], [2.752, 10.104, 9.155], [0.233, 6.815, 5.821], [1.908, 10.267, 7.793], [6.268, 4.406, 8.279], [8.918, 1.454, 7.593], [4.84, 5.424, 5.672], [3.296, 1.645, 14.04], [10.433, 8.205, 8.07], [5.015, 3.85, 17.146], [6.616, 3.8, 9.734], [7.622, 9.087, 7.35], [8.944, 3.818, 11.015], [4.16, 0.255, 6.222], [5.475, 5.844, 8.246], [10.315, 3.452, 11.837], [4.175, 7.852, 6.828], [10.364, 5.351, 6.46], [8.543, 8.26, 6.297], [1.026, 4.237, 6.602], [1.022, 7.326, 13.894], [3.657, 8.928, 12.285], [4.233, 2.712, 5.078], [4.285, 0.359, 13.993], [5.255, 3.833, 5.693], [10.07, 0.562, 17.18], [7.184, 0.438, 24.696], [7.486, 2.189, 20.59], [7.187, 3.937, 24.706], [1.932, 0.436, 24.697], [10.099, 3.835, 17.141], [3.228, 9.178, 24.328], [3.632, 2.148, 19.065], [7.449, 5.703, 20.583], [9.954, 2.186, 22.937], [6.091, 0.403, 21.081], [6.114, 2.139, 19.115], [10.513, 7.397, 17.267], [9.625, 7.438, 24.749], [7.232, 5.684, 22.745], [4.8, 3.917, 19.426], [6.086, 3.934, 21.046], [7.229, 9.187, 22.739], [2.232, 5.646, 20.645], [3.599, 5.621, 19.091], [3.376, 0.477, 20.984], [6.065, 7.473, 21.031], [7.233, 2.194, 22.743], [0.836, 5.646, 19.198], [10.115, 3.92, 19.321], [1.98, 5.682, 22.745], [3.231, 2.181, 24.33], [7.184, 7.439, 24.698], [7.48, 9.163, 20.6], [8.608, 3.957, 20.722], [8.48, 9.184, 24.323], [4.7, 9.18, 22.937], [0.566, 0.435, 23.223], [8.481, 2.184, 24.327], [6.149, 9.198, 19.014], [8.481, 5.684, 24.33], [3.229, 5.679, 24.332], [0.566, 7.434, 23.224], [4.374, 7.432, 24.755], [4.776, 0.468, 19.544], [4.379, 3.93, 24.757], [0.889, 9.222, 19.141], [5.815, 7.432, 23.227], [0.848, 7.456, 21.061], [4.703, 5.682, 22.944], [10.096, 0.424, 19.366], [1.932, 7.431, 24.7], [0.569, 3.935, 23.227], [0.832, 3.898, 21.059], [2.243, 9.216, 20.645], [9.625, 0.432, 24.748], [9.952, 9.186, 22.931], [2.287, 1.493, 15.275], [4.373, 0.426, 24.75], [1.983, 2.191, 22.744], [5.831, 5.09, 15.468], [8.821, 5.74, 18.93], [8.608, 0.426, 20.8], [4.749, 7.417, 19.372], [5.82, 3.934, 23.231], [6.089, 5.715, 19.105], [2.214, 2.194, 20.624], [3.374, 3.904, 20.893], [4.705, 2.184, 22.943], [1.979, 9.182, 22.741], [9.628, 3.933, 24.751], [5.814, 0.432, 23.225], [8.611, 7.418, 20.806], [10.142, 7.463, 19.385], [1.936, 3.934, 24.705], [5.118, 5.095, 16.581], [9.953, 5.684, 22.941], [8.54, 5.912, 16.792], [4.976, 8.068, 15.623], [0.483, 9.744, 16.002], [8.873, 9.167, 19.009], [9.058, 4.731, 14.568], [3.658, 9.287, 19.141], [3.348, 7.428, 20.821], [4.998, 6.487, 10.96], [0.839, 0.451, 21.053], [7.614, 8.632, 17.025], [9.893, 7.159, 13.965], [8.856, 8.86, 13.694], [1.443, 7.556, 12.319], [6.764, 7.343, 11.167], [0.854, 2.196, 19.114], [4.093, 7.424, 17.262], [8.831, 2.145, 18.974], [1.004, 2.708, 16.281], [3.043, 4.596, 14.166], [6.251, 2.51, 15.324], [4.272, 2.98, 14.18], [8.258, 1.827, 16.774], [2.039, 7.248, 17.22], [1.568, 8.613, 14.717]]}, "run_times": ["melt and quench of 2 cells with the learned potential PET-MAD, 64 runs (168 atoms): 2,185 to 7,542 s each on 4 vCPUs (AMD EPYC, Intel Xeon).", "r²SCAN relaxation, 117 runs (168 atoms): 182 to 1,627 s each on 16 vCPUs (AMD EPYC, Intel Xeon).", "HSE06 single point, 3 runs (168 atoms): 560 to 1,955 s each on 16 vCPUs (AMD EPYC, Intel Xeon)."]}